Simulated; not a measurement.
{"formula": "SrSnGeO5", "space_group": "C2/c", "property": "large polarons", "method": {"name": "r²SCAN, by Fröhlich's model and Feynman's solution of it, from the band masses, the Born charges and the vibrations at Γ", "program": "dft", "known_error": "In our tests on six simple semiconductors and halides, the electrons' coupling lay within 20% of the value that follows from measurements in five (listed by Devreese, arXiv:cond-mat/0004497) and was half of it in CuCl (whose measured phonon we took from memory), and holes, edges of d or f bands and compounds of Pb, Bi or Po weren't tested."}, "notes": ["Spin–orbit coupling is left out. Where an edge is made of the levels of Sn, other than s levels, it can change that carrier's mass severalfold, and the other values change with the mass.", "Masses are in electron masses, at the polar phonons' energy from each band edge, and α is the Fröhlich coupling. The model leaves out short-range forces, which can trap a carrier whatever its α.", "Here k is in the reciprocal vectors of the cell that is given.", "The remaining notes are on the crystal's structure and ground state.", "The gap in r²SCAN is typically 20 to 30% too narrow, by our tests."], "caution": "Some of these results are doubtful; see the notes after them.", "structure": {"cell": {"a": 6.917, "b": 9.322, "c": 7.32, "beta": 113.36}, "sites": [["Sr", "4e", 0, 0.3351, 0.25], ["Sn", "4a", 0, 0, 0], ["Ge", "4e", 0, 0.6856, 0.25], ["O", "4e", 0, 0.0766, 0.25], ["O", "8f", 0.1045, 0.2074, 0.6125], ["O", "8f", 0.1844, 0.4318, 0.9203]], "relaxed_in": "r²SCAN", "starting_structure": "a calculated one from the Alexandria database"}, "values": {"electron_frohlich_coupling": 2.0, "electron_polaron_binding_meV": 110, "electron_polaron_mass_m_e": 0.51, "hole_frohlich_coupling": 6.95, "hole_polaron_binding_meV": null, "hole_polaron_mass_m_e": null, "mean_longitudinal_polar_phonon_meV": 53}, "ground_state": {"method": "r²SCAN", "program": "dft", "energy_above_hull_meV_per_atom": 0, "magnetic_order": "none"}, "notes_on_the_results": {"notes": ["ε∞ is 3.45 and ε₀ is 11.2, and 1/ε∞ − 1/ε₀, as a mean over directions, is 0.199. The longitudinal polar modes that screen most lie between 25 and 102 meV. One mean stands for them only roughly.", "Electrons, at Γ: the conductivity mass is 0.35, and α uses ⟨√m⟩² = 0.35. Summed over the polar modes, α is 2.00, and with a mean phonon of 53 meV the length √(ħ/2mω) is 14.3 Å. The polaron is bound by 110 meV, and its mass is 0.51.", "Holes, at the zone-boundary point k = (0.5, 0.5, 0): the conductivity mass is 2.9, and α uses ⟨√m⟩² = 4.8. Summed over the polar modes, α is 6.95, and with a mean phonon of 56 meV the length √(ħ/2mω) is 3.7 Å. The polaron is bound by 453 meV, and its mass is 670. With the band's anisotropy, the coupling is taken to add to the polaron's mass as α = 11.50 would in a round band. By direction and band, the masses run from about 1.2 to 77 or more, so one mass stands for them only roughly. The polaron's binding and mass count as no value, since so strongly coupled a carrier may well trap itself and hop, which a large polaron's model doesn't describe. At Γ the valence bands are within 0.05 eV of this edge, which a parabola with that conductivity mass wouldn't be, so the holes' values are rough."]}, "run_times": {"this_property": ["r²SCAN DFPT Γ-point phonons, permittivity and Born charges with their ground state (16 atoms, 45 k-points, further k-points of its own for the field's response): 36 s on 16 vCPUs (AMD EPYC).", "r²SCAN single point with band energies, 2 runs (16 atoms, 45 k-points): 11 s (bands at 105 k-points) and 17 s (bands at 189 k-points) on 16 vCPUs (AMD EPYC).", "r²SCAN single point with band energies, 2 runs (16 atoms, 45 k-points, bands at 10 k-points): 11 to 12 s each on 4 vCPUs (AMD EPYC).", "Together these used 19 vCPU-minutes."]}}